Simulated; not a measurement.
{"formula": "Ag2Ga5Al5", "space_group": "C2/m", "property": "relaxed structure and formation energy", "method": {"name": "r²SCAN", "program": "dft", "known_error": "On alloys and other crystals with few anions or none in our tests, it missed measured formation enthalpies by 0.05 eV per atom and volumes by 1.5% on average. Its competing phases and elements may have used any of our builds. Put on one zero, their energies agreed within 0.13 meV per atom in nine of ten, but about one magnetic run in fifty ended in another state."}, "notes": ["The hull is built from a list of measured and predicted phases of these elements, in the same method. Most of those were relaxed by a learned potential and then loosely by DFT, which in a few left the potential's cell as it was.", "In our tests the cohesive energies of 22 transition metals missed by 0.4 eV per atom on average, and a compound carries its elements' errors in proportion.", "The states at the Fermi level are averaged over about 0.1 eV.", "A label such as Ga1 counts that element's sites, in the structure's order.", "The formation energy is relative to fcc Ag, α-Ga and fcc Al.", "Our list of phases has no other structure of this formula, so none was compared."], "structure": {"cell": {"a": 12.992, "b": 2.94, "c": 11.032, "beta": 98.05}, "sites": [["Ag", "4i", 0.473, 0, 0.2596], ["Ga", "2a", 0, 0, 0], ["Ga", "4i", 0.1489, 0, 0.3785], ["Ga", "4i", 0.3065, 0, 0.0993], ["Al", "2d", 0, 0.5, 0.5], ["Al", "4i", 0.1714, 0, 0.6335], ["Al", "4i", 0.3541, 0, 0.8476]], "relaxed_in": "r²SCAN", "before_relaxation": {"source": "a calculated one from the Alexandria database", "space_group": "C2/m", "cell": {"a": 12.755, "b": 2.876, "c": 12.816, "beta": 108.89}, "sites": [["Ag", "4i", 0.4704, 0, 0.2665], ["Ga", "2a", 0, 0, 0], ["Ga", "4i", 0.1577, 0, 0.4108], ["Ga", "4i", 0.2776, 0, 0.0991], ["Al", "2d", 0, 0.5, 0.5], ["Al", "4i", 0.1734, 0, 0.6502], ["Al", "4i", 0.3691, 0, 0.8223]]}}, "values": {"formation_energy_eV_per_atom": 0.118, "energy_above_hull_meV_per_atom": 132, "cohesive_energy_eV_per_atom": 3.04, "band_gap_eV": 0.0, "states_at_fermi_level_per_eV_per_atom": 0.31, "unenhanced_sommerfeld_coefficient_mJ_per_K2_per_mol_of_atoms": 0.74, "density_g_per_cm3": 5.57, "volume_Å3_per_atom": 17.39, "magnetic_order": "none", "dimensions_of_bonding": 3, "is_polar": false, "nearest_neighbours_Å": {"Ag–Ga": 2.59, "Ag–Al": 2.63, "Ga–Al": 2.68}, "neighbours": {"Ag": "5 Ga (1 at 2.59, 2 at 2.88 and 2 at 3.28 Å), 4 Al (1 at 2.63, 1 at 2.68 and 2 at 2.77 Å) and 2 Ag at 2.94 Å", "Ga1": "4 Al at 2.77 Å, 6 Ga (2 at 2.94 and 4 at 3.23 Å) and 4 Ag at 3.28 Å", "Ga2": "7 Al at 2.78 to 2.90 Å, 2 Ag at 2.88 Å and 2 Ga at 2.94 Å", "Ga3": "1 Ag at 2.59 Å, 5 Al (2 at 2.68, 1 at 2.93 and 2 at 3.27 Å) and 6 Ga (2 at 2.87, 2 at 2.94 and 2 at 3.23 Å) [distorted anticuboctahedron]", "Al1": "2 Ag at 2.63 Å (180° apart), 6 Al (4 at 2.89 and 2 at 2.94 Å) and 4 Ga at 2.90 Å [cuboctahedron]", "Al2": "2 Ag at 2.77 Å, 5 Ga (2 at 2.78, 1 at 2.79 and 2 at 3.27 Å) and 5 Al (2 at 2.89, 2 at 2.94 and 1 at 3.11 Å) [distorted anticuboctahedron]", "Al3": "1 Ag at 2.68 Å, 7 Ga at 2.68 to 2.93 Å and 3 Al (2 at 2.94 and 1 at 3.11 Å)"}, "lowest_mixture_of_other_formulas": [{"formula": "Ga", "share_of_atoms": 0.417}, {"formula": "AgAl", "space_group": "Pmmn", "share_of_atoms": 0.333, "formation_energy_eV_per_atom": -0.043, "structure_is_from": "Alexandria"}, {"formula": "Al", "share_of_atoms": 0.25}], "energy_above_that_mixture_meV_per_atom": 132}, "notes_on_the_results": {"notes": ["DFT reaches this structure both by itself and after a learned potential has taken the relaxation's first steps. No distortion of lower symmetry was looked for, except any that an order of spins or orbitals brings, so the crystal may be unstable against one.", "No moments survive from a start with parallel spins."]}, "run_times": {"relaxation_and_ground_state": ["The learned potential PET-MAD, first guess at the structure, which DFT may not use (12 atoms): 10 s on 4 vCPUs (Intel Xeon).", "r²SCAN single point, 3 runs (12 atoms): from 18 s (180 k-points, light settings) to 29 s (54 k-points, spin-polarised) on 4 vCPUs (Intel Xeon), summing to 76 s.", "r²SCAN single point, 2 runs (12 atoms): 8 s (180 k-points, spin-polarised, light settings) and 20 s (480 k-points) on 16 vCPUs (Intel Xeon).", "r²SCAN relaxation, 5 runs (12 atoms): from 9 s (80 k-points, 5 steps) to 80 s (480 k-points, 6 steps) on 16 vCPUs (Intel Xeon), summing to 3.5 min.", "r²SCAN single point with band energies (12 atoms, 225 k-points, bands at 315 k-points): 35 s on 16 vCPUs (Intel Xeon).", "Together these used 79 vCPU-minutes."]}}